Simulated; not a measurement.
{"material": "amorphous SiO₂/largely crystalline HfO₂ with an oxide layer of 50% Al and 50% Tc", "family": "dipole layers between amorphous silica and largely crystalline hafnia", "design": {"dopant": "Tc", "codopant": "Al", "share": 50}, "added_cations_1e14_per_cm2": {"Al": 3.63, "Tc": 3.63}, "method": "Learned potentials made this structure. NEP89 quenched the two films, and PET-MAD relaxed them, and then, with every mass set to 25 u, melted the middle of the stack at 5000 K, held it at 3200 K for 4.5 ps, cooled it to 1400 K in 9 ps and then to 100 K, and relaxed it. r²SCAN at 500 eV (PAW, Γ point, dipole correction) then relaxed it for up to 12 steps, towards 0.12 eV/Å. Atoms tagged 0 stayed where the potentials put them, and those tagged 2 moved as one body. The undoped stacks' and crystalline oxides' values were calculated beforehand in the DFT code, with the same PAW files. A threshold shift is the vacuum step of a blank, which is the same stack with a layer of HfO₂, less this stack's. In trials with Tc alone, no chain of bonds joined the silica to the hafnia in 8 of 11 cells. The shift of such a cell is that of two separate faces with the oxide between them, and not of a bonded gate stack.", "check_against_measurements": "This method missed its check: for six elements, differences between mean shifts were 0.32 V off, where 0.25 was allowed and predicting no change gives 0.44. That supports a large change's direction, and not its size. The other quantities are unchecked. Measured with Al alone, in other stacks: +40 mV for each 10¹⁴/cm² (Suarez-Segovia et al., IEEE Electron Device Letters), and +0.12 V for 0.56 nm of its oxide (Zheng et al., IEEE Transactions on Electron Devices, 2022). No measured shift was compared for Tc.", "limits": "There is no silicon channel, gate metal or fixed charge, and the layer was put at the interface by hand. The potentials have no explicit long-range electrostatics. PET-MAD's energies favour large dipoles more than r²SCAN's do, so it probably exaggerates differences between layers. The slab's free faces can set its gap. The melt's height is fixed by an assumed volume for each oxide, which the added thickness mostly repeats.", "note": "This is one small glass. Its step scatters from glass to glass by 0.6 to 1.2 V, depending on the layer, so only the mean of many is a prediction. A state's shares are as the DFT code divides it among the atoms, and another division would give other shares.", "zero_of_the_shifts": "The blank only adds HfO₂ to HfO₂, which should shift nothing, yet its vacuum step lies 0.26 ± 0.05 V from that of the stack with no layer, for an unknown cause. So the zero of these shifts is unsure by about that much, and those from the blank were mostly more negative than the measured ones.", "r2SCAN": {"vacuum_step_hafnia_less_silica_eV": -1.157, "slab_gap_eV": 0.296, "highest_filled_state_shares": {"O": 0.96, "Si": 0.0, "Hf": 0.04, "Al": 0.0, "Tc": 0.0}, "lowest_empty_state_shares": {"O": 0.48, "Si": 0.01, "Hf": 0.02, "Al": 0.0, "Tc": 0.49}, "threshold_shift_V": -0.767, "largest_force_left_eV_per_angstrom": 0.112, "dopants": {"Al": {"effective_coordination_number": 4.15, "oxygen_bond_angstrom": 1.794, "share_of_its_oxygens_on_Si": 0.41, "share_of_its_oxygens_on_Hf": 0.47}, "Tc": {"effective_coordination_number": 3.96, "oxygen_bond_angstrom": 1.724, "share_of_its_oxygens_on_Si": 0.18, "share_of_its_oxygens_on_Hf": 0.29}}, "Si_O_Si_bridges": 40, "oxygens_on_one_Si": 16, "O_O_bonds": 0}, "structure_from_the_learned_potentials": {"cell_angstrom": [10.5, 10.5, 30.0], "elements": "O O O O O Si O Si O O O O Si O Si O Si O Si O O O O Si O Si Si Si O Si O O O Si O Si Si O Si Si O O Si O O Si O Si O O O O O O O Si Si O O O O Si O O O O O O Si O O Si O O O O Hf O Hf Hf Hf Hf O O O O O O O Hf O O O O O O Hf O Hf Hf O O O O O O Hf O O O O Hf O Hf O O O Hf O Hf O O O O Hf O O O O O Hf Hf Hf O O Hf Hf O O Hf O Hf Hf Hf Al O O O Al O O O O Al O O O O O O Al Tc O O O Tc O O O Tc O Tc", "tags": "1110100010101001100111111110100100011111110100100011001110100000010000101121112222212122212111212212111121221121212122222211221222121111121121121111111111111111111111111111", "positions_angstrom": [[4.124, 1.891, 9.948], [2.423, 7.734, 9.669], [5.211, 3.076, 12.058], [7.817, 4.798, 7.807], [10.438, 3.758, 11.822], [1.522, 1.25, 6.056], [5.402, 3.393, 7.55], [4.64, 0.647, 6.187], [4.568, 5.574, 13.773], [2.52, 8.545, 5.236], [4.252, 4.41, 9.67], [1.077, 5.396, 6.537], [4.258, 0.501, 9.194], [9.558, 6.74, 7.768], [8.636, 4.002, 6.651], [9.621, 0.866, 9.019], [1.737, 6.953, 10.899], [3.071, 0.876, 5.942], [10.462, 2.067, 8.41], [9.231, 0.69, 11.655], [0.418, 7.767, 11.455], [7.485, 6.774, 9.483], [8.444, 3.12, 16.149], [8.952, 3.963, 11.158], [6.919, 8.674, 11.251], [9.736, 7.682, 12.559], [5.044, 5.696, 17.243], [1.106, 8.886, 5.953], [9.277, 5.07, 9.989], [4.436, 5.568, 5.555], [0.708, 10.421, 5.493], [0.754, 2.967, 9.525], [4.964, 9.688, 5.554], [10.241, 6.297, 6.349], [1.336, 2.779, 5.45], [7.889, 1.635, 15.89], [4.105, 3.225, 10.842], [7.315, 6.265, 14.422], [6.396, 10.131, 10.889], [8.631, 1.14, 10.255], [1.391, 5.459, 10.378], [7.865, 4.216, 12.298], [2.011, 4.146, 6.083], [9.202, 8.993, 13.313], [1.316, 8.785, 7.58], [4.153, 4.334, 8.035], [4.954, 9.96, 10.224], [5.995, 3.208, 6.026], [0.04, 7.7, 5.571], [4.352, 5.691, 7.176], [7.676, 8.199, 20.702], [10.141, 8.823, 16.251], [7.597, 3.036, 5.92], [9.241, 5.176, 5.681], [2.836, 10.286, 8.999], [1.192, 3.894, 10.777], [7.2, 7.122, 11.035], [9.753, 3.099, 7.392], [5.923, 6.355, 11.745], [5.626, 4.54, 5.161], [3.855, 8.33, 7.475], [4.02, 8.399, 5.845], [4.667, 7.1, 5.109], [5.421, 1.825, 5.422], [1.115, 1.322, 7.601], [7.306, 0.352, 9.784], [2.792, 3.655, 7.436], [5.012, 0.698, 7.772], [2.661, 8.774, 8.497], [3.067, 4.83, 5.041], [2.601, 3.408, 11.446], [8.626, 5.834, 8.737], [5.189, 7.14, 16.523], [5.87, 0.17, 21.209], [2.183, 2.023, 24.958], [6.585, 9.139, 15.346], [6.341, 4.886, 13.435], [4.334, 5.735, 18.668], [7.432, 8.421, 24.531], [2.181, 5.834, 23.436], [0.432, 8.422, 24.533], [0.433, 3.17, 24.533], [7.433, 6.948, 23.143], [5.96, 2.696, 20.574], [0.432, 9.672, 22.948], [3.874, 9.444, 15.957], [0.433, 1.699, 23.143], [5.683, 7.276, 24.957], [0.433, 4.422, 22.95], [7.177, 4.129, 20.922], [9.18, 9.715, 24.904], [4.659, 8.441, 13.434], [2.118, 5.601, 21.166], [5.14, 2.949, 18.037], [9.181, 2.023, 24.957], [7.7, 0.058, 19.251], [3.933, 8.42, 24.534], [7.431, 1.698, 23.143], [3.906, 9.788, 20.711], [5.682, 5.834, 23.435], [8.755, 0.501, 16.646], [10.302, 0.674, 14.284], [7.419, 5.311, 19.328], [1.641, 9.065, 14.31], [2.182, 7.274, 24.959], [5.866, 3.136, 14.576], [5.681, 0.585, 23.432], [9.182, 7.274, 24.958], [9.043, 3.289, 21.226], [9.277, 5.863, 21.344], [3.93, 4.42, 22.952], [8.429, 4.364, 17.78], [7.432, 9.671, 22.947], [3.995, 6.359, 20.526], [3.93, 9.67, 22.95], [4.378, 0.305, 19.068], [2.18, 9.716, 24.907], [2.181, 0.585, 23.434], [0.432, 6.949, 23.144], [9.182, 0.586, 23.432], [5.682, 2.025, 24.958], [5.681, 4.466, 24.909], [8.073, 7.867, 17.809], [8.099, 2.693, 18.826], [7.432, 3.17, 24.533], [3.932, 1.698, 23.144], [3.529, 1.941, 16.034], [3.932, 6.947, 23.147], [7.43, 4.421, 22.95], [2.179, 4.465, 24.91], [9.158, 9.614, 18.069], [9.182, 5.835, 23.434], [8.667, 6.928, 19.74], [0.695, 2.829, 19.925], [4.847, 0.681, 14.155], [9.536, 1.8, 19.961], [6.015, 1.328, 19.186], [9.182, 4.464, 24.906], [4.83, 8.076, 20.449], [0.722, 9.522, 20.752], [5.682, 9.716, 24.906], [0.345, 4.57, 20.733], [7.138, 7.156, 16.137], [3.932, 3.17, 24.534], [8.86, 0.235, 13.25], [4.327, 4.564, 16.271], [7.708, 1.262, 14.255], [6.5, 0.496, 12.231], [4.381, 6.814, 12.634], [2.304, 8.425, 20.468], [10.135, 8.282, 19.447], [8.37, 2.73, 10.276], [2.814, 6.922, 12.056], [7.488, 9.856, 21.081], [9.252, 5.855, 16.308], [0.075, 0.197, 19.11], [9.138, 0.273, 21.343], [0.648, 4.272, 15.026], [9.968, 5.136, 18.895], [6.668, 5.289, 17.007], [6.014, 1.829, 13.245], [0.205, 5.851, 15.297], [10.374, 6.677, 13.746], [8.532, 6.845, 11.909], [5.638, 5.548, 21.348], [4.904, 2.806, 16.279], [6.355, 1.484, 16.563], [1.478, 6.578, 16.095], [1.532, 0.293, 16.38], [4.993, 9.544, 14.744], [2.164, 0.354, 21.303], [0.6, 9.956, 15.285]]}, "structure_after_r2SCAN": {"cell_angstrom": [10.5, 10.5, 30.0], "elements": "O O O O O Si O Si O O O O Si O Si O Si O Si O O O O Si O Si Si Si O Si O O O Si O Si Si O Si Si O O Si O O Si O Si O O O O O O O Si Si O O O O Si O O O O O O Si O O Si O O O O Hf O Hf Hf Hf Hf O O O O O O O Hf O O O O O O Hf O Hf Hf O O O O O O Hf O O O O Hf O Hf O O O Hf O Hf O O O O Hf O O O O O Hf Hf Hf O O Hf Hf O O Hf O Hf Hf Hf Al O O O Al O O O O Al O O O O O O Al Tc O O O Tc O O O Tc O Tc", "tags": "1110100010101001100111111110100100011111110100100011001110100000010000101121112222212122212111212212111121221121212122222211221222121111121121121111111111111111111111111111", "positions_angstrom": [[4.215, 1.805, 10.036], [2.452, 7.712, 9.658], [5.223, 3.141, 12.074], [7.817, 4.798, 7.807], [10.452, 3.736, 11.814], [1.522, 1.25, 6.056], [5.402, 3.393, 7.55], [4.64, 0.647, 6.187], [4.628, 5.627, 13.82], [2.52, 8.545, 5.236], [4.251, 4.368, 9.67], [1.077, 5.396, 6.537], [4.27, 0.458, 9.186], [9.558, 6.74, 7.768], [8.636, 4.002, 6.651], [9.637, 0.863, 9.032], [1.776, 6.93, 10.884], [3.071, 0.876, 5.942], [10.462, 2.067, 8.41], [9.192, 0.638, 11.651], [0.469, 7.761, 11.44], [7.509, 6.788, 9.503], [8.554, 3.073, 16.059], [8.972, 3.947, 11.14], [6.963, 8.703, 11.305], [9.805, 7.679, 12.552], [5.106, 5.689, 17.264], [1.106, 8.886, 5.953], [9.283, 5.056, 9.98], [4.436, 5.568, 5.555], [0.708, 10.421, 5.493], [0.76, 2.963, 9.518], [4.964, 9.688, 5.554], [10.241, 6.297, 6.349], [1.336, 2.779, 5.45], [7.948, 1.61, 15.812], [4.123, 3.192, 10.84], [7.388, 6.248, 14.388], [6.378, 10.112, 10.834], [8.625, 1.114, 10.246], [1.413, 5.436, 10.383], [7.894, 4.225, 12.284], [2.011, 4.146, 6.083], [9.354, 8.99, 13.354], [1.316, 8.785, 7.58], [4.153, 4.334, 8.035], [4.989, 9.822, 10.097], [5.995, 3.208, 6.026], [0.04, 7.7, 5.571], [4.352, 5.691, 7.176], [7.69, 8.142, 20.598], [10.412, 8.905, 16.262], [7.597, 3.036, 5.92], [9.241, 5.176, 5.681], [2.822, 10.287, 9.016], [1.209, 3.871, 10.772], [7.238, 7.154, 11.05], [9.753, 3.099, 7.392], [5.958, 6.377, 11.757], [5.626, 4.54, 5.161], [3.855, 8.33, 7.475], [4.02, 8.399, 5.845], [4.667, 7.1, 5.109], [5.421, 1.825, 5.422], [1.115, 1.322, 7.601], [7.318, 0.322, 9.749], [2.792, 3.655, 7.436], [5.012, 0.698, 7.772], [2.661, 8.774, 8.497], [3.067, 4.83, 5.041], [2.609, 3.352, 11.428], [8.626, 5.834, 8.737], [5.262, 7.142, 16.596], [5.945, 0.126, 21.12], [2.233, 1.981, 24.894], [6.644, 9.06, 15.27], [6.377, 4.901, 13.393], [4.387, 5.613, 18.669], [7.483, 8.378, 24.467], [2.231, 5.792, 23.372], [0.482, 8.38, 24.47], [0.483, 3.128, 24.469], [7.483, 6.905, 23.079], [6.021, 2.683, 20.513], [0.482, 9.63, 22.885], [3.977, 9.376, 15.982], [0.483, 1.657, 23.079], [5.734, 7.233, 24.893], [0.483, 4.38, 22.887], [7.222, 4.127, 20.87], [9.23, 9.672, 24.84], [4.653, 8.466, 13.402], [2.148, 5.549, 21.106], [5.03, 2.775, 17.981], [9.232, 1.981, 24.893], [7.763, -0.007, 19.193], [3.983, 8.378, 24.47], [7.482, 1.656, 23.079], [3.941, 9.718, 20.664], [5.732, 5.792, 23.371], [8.737, 0.413, 16.547], [10.414, 0.727, 14.302], [7.486, 5.266, 19.23], [1.879, 9.237, 14.306], [2.232, 7.232, 24.895], [5.898, 3.144, 14.548], [5.732, 0.543, 23.369], [9.232, 7.231, 24.895], [9.091, 3.251, 21.144], [9.325, 5.825, 21.26], [3.98, 4.378, 22.888], [8.516, 4.288, 17.736], [7.482, 9.629, 22.883], [4.025, 6.318, 20.524], [3.98, 9.628, 22.886], [4.428, 0.249, 19.021], [2.23, 9.673, 24.843], [2.232, 0.543, 23.37], [0.483, 6.906, 23.08], [9.232, 0.544, 23.368], [5.732, 1.982, 24.894], [5.732, 4.424, 24.845], [8.2, 7.819, 17.691], [8.154, 2.61, 18.727], [7.482, 3.128, 24.47], [3.983, 1.656, 23.08], [3.622, 2.024, 15.816], [3.982, 6.905, 23.083], [7.48, 4.379, 22.886], [2.229, 4.423, 24.846], [9.231, 9.59, 18.02], [9.233, 5.792, 23.37], [8.727, 6.89, 19.667], [0.761, 2.783, 19.859], [4.934, 0.648, 14.184], [9.6, 1.77, 19.904], [6.074, 1.236, 19.218], [9.232, 4.422, 24.843], [4.865, 8.022, 20.329], [0.774, 9.487, 20.718], [5.733, 9.674, 24.842], [0.4, 4.507, 20.695], [7.193, 7.099, 16.111], [3.982, 3.128, 24.471], [9.01, 0.225, 13.278], [4.323, 4.578, 16.269], [7.747, 1.228, 14.172], [6.316, 0.55, 12.112], [4.407, 6.819, 12.637], [2.341, 8.357, 20.464], [10.184, 8.253, 19.404], [8.365, 2.705, 10.295], [2.847, 6.878, 12.049], [7.562, 9.789, 21.03], [9.32, 5.808, 16.224], [0.124, 0.166, 19.03], [9.2, 0.216, 21.272], [0.696, 4.196, 14.936], [10.035, 5.073, 18.798], [6.68, 5.179, 16.928], [6.036, 1.845, 13.192], [0.281, 5.774, 15.243], [10.458, 6.647, 13.722], [8.573, 6.872, 11.922], [5.7, 5.523, 21.276], [4.96, 2.876, 16.25], [6.403, 1.549, 16.471], [1.554, 6.469, 16.063], [1.693, 0.471, 16.394], [5.048, 9.513, 14.731], [2.204, 0.315, 21.22], [0.815, 10.073, 15.304]]}, "run_times": ["melt and quench of 2 cells with the learned potential PET-MAD, 64 runs (172 atoms): 3,551 to 6,414 s each on 4 vCPUs (AMD EPYC, Intel Xeon).", "r²SCAN relaxation, 128 runs (172 atoms): 168 to 1,793 s each on 16 vCPUs (AMD EPYC, Intel Xeon).", "HSE06 single point, 2 runs (172 atoms): 1,101 to 1,253 s each on 16 vCPUs (AMD EPYC, Intel Xeon)."]}